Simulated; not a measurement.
{"formula": "TlIn3S5", "space_group": "C2/m", "property": "band gap under pressure", "method": {"name": "r²SCAN, from cells of slightly less and more volume with the shape and atoms relaxed, at 0 K", "program": "dft", "known_error": "In our tests of r²SCAN on nine mostly stiff crystals without moments, the gap's dE/d ln V was on average 1.0 eV from the measured one and its dE/dP 7 meV per GPa, though a soft crystal's error per GPa can be many times that."}, "notes": ["The slopes leave out spin–orbit coupling, which can change them.", "The remaining notes are on the crystal's structure and ground state.", "The gap in r²SCAN is typically 20 to 30% too narrow, by our tests."], "caution": "Some of these results are doubtful; see the notes after them.", "structure": {"cell": {"a": 20.585, "b": 3.86, "c": 12.926, "beta": 121.52}, "sites": [["Tl", "4i", 0.2372, 0, 0.2987], ["In", "2a", 0, 0, 0], ["In", "2c", 0, 0, 0.5], ["In", "4i", 0.3374, 0, 0.0986], ["In", "4i", 0.4537, 0, 0.6947], ["S", "4i", 0.0725, 0, 0.8894], ["S", "4i", 0.113, 0, 0.4498], ["S", "4i", 0.239, 0, 0.8709], ["S", "4i", 0.4128, 0, 0.8442], ["S", "4i", 0.4357, 0, 0.3435]], "relaxed_in": "r²SCAN", "starting_structure": "a measured one from the Crystallography Open Database"}, "values": {"gap_slope_with_pressure_meV_per_GPa": -14.4, "gap_slope_with_log_volume_eV": 0.51, "least_direct_gap_slope_with_log_volume_eV": -0.07, "hydrostatic_bulk_modulus_GPa": 35.5}, "ground_state": {"method": "r²SCAN", "program": "dft", "energy_above_hull_meV_per_atom": 0, "band_gap_eV": 2.13, "band_gap_with_spin_orbit_eV": 2.1, "magnetic_order": "none"}, "notes_on_the_results": {"notes": ["With 2% less and more volume (steps of 0.02 in ln V), and the shape and atoms relaxed, the pressure changes by +0.77 and −0.65 GPa, which is a bulk modulus of 35.5 GPa. Each 1% of volume changes a by 0.53%, b by 0.25% and c by 0.18%, and the angles too.", "The r²SCAN gap changes by −14 meV when squeezed and by +7 meV when stretched, so dE/d ln V is 0.51 eV and dE/dP is −14.4 meV per GPa. The two sides differ, so that slope is rough.", "The least direct gap changes by −2 meV when squeezed and by −5 meV when stretched, so its dE/d ln V is −0.07 eV and its dE/dP is 1.8 meV per GPa. The two sides differ, so that slope is rough.", "A slope of under 1 eV in the volume is within the method's error, so even its sign is unsure."]}, "run_times": {"this_property": ["r²SCAN relaxation in a fixed cell, 9 runs (18 atoms, 120 k-points): from 11 s (1 step) to 43 s (6 steps) on 16 vCPUs (AMD EPYC), summing to 4.2 min.", "r²SCAN single point with band energies, 3 runs (18 atoms, 24 k-points, bands at 31 k-points): 8 to 9 s each on 16 vCPUs (AMD EPYC), summing to 26 s.", "Together these used 75 vCPU-minutes."]}}